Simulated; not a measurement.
{"formula": "IrPd8Pt2", "space_group": "C2/m", "property": "plasma frequency and Fermi velocity", "method": {"name": "r²SCAN", "program": "The DFT code and BoltzTraP2 26.3.1", "known_error": "In our tests on 28 metals, its plasma frequencies missed the measured ones by 13% in the median and were mostly too high, most of all in the magnets Fe and FeSn, at 1.7 and 2.6 times the measured."}, "notes": ["BoltzTraP2 interpolated the bands from 15425 irreducible k-points. The sums over the Fermi surface are at 300 K, without spin–orbit coupling. The plasma frequency is Drude's, unscreened. All electrons are taken to have one mean free path λ, which isn't calculated. Correlations that make electrons heavier are left out.", "These are the figures of the magnetic order that is given, and can change much with that order.", "The remaining notes are on the crystal's structure and ground state.", "The magnetic orders were compared without spin–orbit coupling, which is strong on Ir, and can change which is lowest.", "r²SCAN can give a metal moments that are too large, or that the real one lacks, and can choose the wrong order."], "structure": {"cell": {"a": 14.118, "b": 3.893, "c": 6.18, "beta": 105.07}, "sites": [["Ir", "2a", 0, 0, 0], ["Pd", "4i", 0.0897, 0, 0.4501], ["Pd", "4i", 0.1806, 0, 0.907], ["Pd", "4i", 0.3653, 0, 0.8218], ["Pd", "4i", 0.4549, 0, 0.269], ["Pt", "4i", 0.2729, 0, 0.3656]], "relaxed_in": "r²SCAN", "starting_structure": "a calculated one from the Alexandria database"}, "values": {"plasma_frequency_eV": 4.62, "rms_fermi_velocity_1e5_m_per_s": 2.98, "resistivity_times_mean_free_path_1e-16_ohm_m2": 8.58, "lowest_plasma_frequency_eV": 4.34, "highest_plasma_frequency_eV": 4.94, "resistivity_times_mean_free_path_along_best_axis_1e-16_ohm_m2": 7.62, "resistivity_times_mean_free_path_along_worst_axis_1e-16_ohm_m2": 9.55, "spin_polarisation_of_current_percent": 24}, "ground_state": {"method": "r²SCAN", "program": "dft", "energy_above_hull_meV_per_atom": 58, "magnetic_order": "ferromagnetic"}, "notes_on_the_results": {"notes": ["The plasma frequency is 4.94 eV along b, 4.54 at 29° from [101] and 4.34 at 15° from [10−1], with a root mean square of 4.62.", "The resistivity times λ is 7.62 × 10⁻¹⁶ Ω m² along b, 8.81 at 22° from the normal to the ab plane and 9.55 along [10−1], with a harmonic mean of 8.58.", "The mean plasma frequency is 3.64 eV for the majority spin and 2.84 eV for the minority spin, which add in squares. In these sums the two spins have 0.56 and 0.81 states per eV and atom, with root-mean-square velocities of 3.67 and 2.39 × 10⁵ m/s. With one relaxation time, the current's spin polarisation is 24%, in favour of the majority spin.", "The remaining notes are on the crystal's structure and ground state.", "Spin–orbit coupling takes the ground state's largest spin moment from 0.96 to 0.41 μB."]}, "run_times": {"this_property": ["r²SCAN single point with band energies, 80 runs (11 atoms, 600 k-points, spin-polarised): from 29 s (bands at 316 k-points) to 2.8 min (bands at 367 k-points) on 16 vCPUs, summing to 1.7 h.", "BoltzTraP2, band interpolation and Boltzmann transport, 4 runs (11 atoms): from 18 s (22 bands, 128 irreducible k-points) to 64 s (24 bands, 2,740 irreducible k-points) on 4 vCPUs (AMD EPYC), summing to 2.1 min.", "BoltzTraP2, band interpolation and Boltzmann transport, 2 runs (11 atoms, 24 bands): 2.6 min (7,352 irreducible k-points) and 24 min (15,425 irreducible k-points) on 32 vCPUs.", "Together these used 42 vCPU-hours."]}}